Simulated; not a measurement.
{"formula": "GdAsS", "space_group": "Pnma", "property": "band gap", "method": {"name": "HSE06, without phonons or spin–orbit coupling", "program": "dft", "known_error": "In our tests HSE06 left no gap in two magnets that are measured to have one of about 1 eV or more."}, "notes": ["The calculation keeps the crystal's symmetry, so it could miss a gap that needs orbitals or charges to order, or atoms to pair.", "The remaining notes are on the crystal's structure and ground state.", "r²SCAN can choose the wrong magnetic order in a metal."], "caution": "The crystal's structure or ground state is in some doubt; see the notes after the results.", "values": {"band_gap_eV": 0.0}, "structure": {"cell": {"a": 17.126, "b": 3.844, "c": 3.894}, "sites": [["Gd", "4c", 0.1459, 0.25, 0.2344], ["As", "4c", 0.0018, 0.25, 0.7114], ["S", "4c", 0.3134, 0.25, 0.2371]], "relaxed_in": "r²SCAN", "starting_structure": "a calculated one from the Materials Project"}, "ground_state": {"method": "r²SCAN", "program": "dft", "energy_above_hull_meV_per_atom": 0, "band_gap_eV": 0.0, "magnetic_order": "antiferromagnetic"}, "notes_on_the_results": {"notes": ["The bands touch, cross or nearly do, so any gap is under 0.05 eV.", "The band edges aren't followed once the gap has closed, so how far the bands overlap or have crossed is unknown.", "The remaining notes are on the crystal's structure and ground state.", "In rougher runs, whose k-points may differ, another magnetic order has nearly the lowest one's energy, and a gap in r²SCAN that is about 0.6 eV wider.", "The ground state's bands, in r²SCAN, touch or overlap only slightly, and that functional can close a real gap."]}, "run_times": {"this_property": ["HSE06 single point with band energies, 2 runs (24 atoms, 32 k-points, spin-polarised): 2.2 min (bands at 3 k-points) and 5.6 min (bands at 14 k-points) on 32 vCPUs (AMD EPYC).", "PBEsol+U single point, 2 runs (24 atoms, 8 k-points, spin-polarised): 19 to 21 s each on 4 vCPUs (AMD EPYC).", "PBEsol+U search for the lowest filling of the orbitals (24 atoms, 8 k-points, spin-polarised, light settings): 1.8 min on 4 vCPUs (AMD EPYC).", "HSE06 single point with band energies (24 atoms, 32 k-points, bands at 3 k-points, spin-polarised): 19 min on 32 vCPUs (AMD EPYC).", "Together these used 14 vCPU-hours."]}}